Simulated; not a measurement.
{"formula": "SrCeN2", "space_group": "R-3m", "property": "lattice thermal conductivity", "of": {"temperature_K": 600}, "method": {"name": "the phonons' Boltzmann equation with three-phonon, four-phonon and isotope scattering, and wave-like tunnelling between branches, on forces from r²SCAN", "program": "The DFT code, phono3py 4.13 and FourPhonon 1.3, with our own scripts for the force constants", "known_error": "In our tests near 300 K, some in PBEsol, crystals that were too anharmonic for this method or had imaginary modes came out at 0.3 to 4 times the measured value."}, "notes": ["Wavevectors q are in the reciprocal axes of the conventional cell.", "The remaining notes are on the crystal's structure and ground state.", "The gap in r²SCAN is typically 20 to 30% too narrow, by our tests."], "caution": "Some of these results are doubtful; see the notes after them.", "values": {"conductivity_W_per_m_K": null}, "structure": {"cell": {"a": 3.638, "c": 17.948}, "sites": [["Sr", "3a", 0, 0, 0], ["Ce", "3b", 0, 0, 0.5], ["N", "6c", 0, 0, 0.2357]], "relaxed_in": "r²SCAN", "starting_structure": "a measured one from the Crystallography Open Database"}, "ground_state": {"method": "r²SCAN", "program": "dft", "energy_above_hull_meV_per_atom": 0, "magnetic_order": "none"}, "notes_on_the_results": {"notes": ["The conductivity isn't settled, since at 600 K the calculated widths of its phonons are on average 8.2% of their frequencies, and we trust this perturbation theory only up to 8%. The fitted force constants give no imaginary phonon.", "The solution itself came to 3.14 W/(m K), as a mean over directions. That and the figures below may be far off, and count as no values. In our tests, crystals that were too anharmonic mostly came out at 0.4 to 0.9 times their measured conductivities, but CuI at 4 times. The force constants were fitted to the forces in 108 randomly displaced supercells, with Born charges found by perturbation theory with r²SCAN.", "By direction, the solution came to 3.42 W/(m K) in the plane of a and b, and 2.58 along c.", "The heat capacity is 2.34 MJ/(m³ K). In displacements as large as classical thermal motion's, the cubic forces are 20% of the harmonic ones. The strongest bonds set that figure, which says little of a loosely held atom. Over all the modes, most of which carry little heat, the phonons' widths are on average 8.2% of their frequencies. Four-phonon collisions make 14% of the scattering of those that carry the heat.", "Half of the heat is carried by phonons below 83 cm⁻¹, and nine tenths below 201, in a spectrum that reaches 512. Half is carried by free paths of over 7.5 nm, in modes that hold 2.1% of the heat capacity. Half is carried by phonons that are faster than 2.9 km/s, and half by those that live longer than 2.6 ps. These medians follow whichever modes still carry the heat, so more scattering can raise them.", "By frequency, in steps of 50 cm⁻¹ from zero, the shares of the heat are 29, 33, 23, 5, 2, 2 and 1%, with 4% above 350. By branch, counted from the lowest at each wavevector, the first 6 carry 15, 34, 24, 8, 7 and 3%, and the other 6 together 10%.", "These are the 8 modes with the largest shares of the heat on this mesh of 3,249 wavevectors, each with its number of equivalent wavevectors, its frequency, speed and lifetime, and their joint share: branch 3 at q = (1/19, 0, 0), ×6, 34 cm⁻¹, 6.0 km/s, 17 ps, 4.1%; branch 2 at q = (1/19, 0, 0), ×6, 19 cm⁻¹, 3.3 km/s, 37 ps, 2.8%; branch 3 at q = (0, 1/19, 1/3), ×6, 48 cm⁻¹, 5.6 km/s, 11 ps, 2.3%; branch 3 at q = (0, 0, 1/3), ×2, 36 cm⁻¹, 5.7 km/s, 23 ps, 2.1%; branch 1 at q = (1/19, 0, 1/3), ×6, 28 cm⁻¹, 3.3 km/s, 28 ps, 2.0%; branch 2 at q = (0, 1/19, 1/3), ×6, 29 cm⁻¹, 3.5 km/s, 23 ps, 1.8%; branch 2 at q = (1/19, 0, 1/3), ×6, 29 cm⁻¹, 3.5 km/s, 21 ps, 1.6%; branch 1 at q = (1/19, 0, 0), ×6, 16 cm⁻¹, 2.9 km/s, 24 ps, 1.4%. The modes nearest Γ also stand for the longer waves that the mesh misses, so their shares, and those of the lowest frequencies, depend on the mesh.", "It would be 16% higher without four-phonon scattering, the same with one isotope of each element, and 1% lower by relaxation times, which treat every collision as resisting the flow. Tunnelling between modes gives 11% of it, or 0.33 W/(m K), which is left out of the shares of the heat above. Our own correction for the longest sound waves, which phono3py's mesh samples poorly, gives 8% of the conductivity. In grains of 100 nm, whose walls scatter every phonon, it is 2.65 W/(m K), or 84% as much. That includes 0.33 W/(m K) of tunnelling, which was calculated again with the walls' scattering added to the modes' widths. Of the heat in those grains, tunnelling aside, half is carried below 93 cm⁻¹ and nine tenths below 243, and the lowest three branches carry 67%. With tunnelling, the conductivity within such a grain is 2.93 W/(m K) along a, 2.93 along b and 2.09 along c. Tunnelling isn't calculated again for the mean values without four-phonon scattering and with one isotope of each element, but is held at 0.33 W/(m K).", "By the fitted force constants, the lowest optical mode at Γ is 97 cm⁻¹, moving the atoms mostly perpendicular to c, with 63% of its kinetic energy on Sr and 36% on Ce; and the lowest mode of the waves that double the cell, at q = (0, 0, 3/2), is 65 cm⁻¹, moving the atoms mostly perpendicular to c, with 95% of its kinetic energy on Ce. A mode can be low because its atoms are heavy, so these shares needn't show which atom is held most loosely.", "At 600 K its phonons are strongly damped. Heat then also shifts their frequencies, which is left out, and can change the value by a third or more.", "A separate calculation of its harmonic spectrum, by frozen waves, found no imaginary mode at its own wavevectors."]}, "run_times": {"this_property": ["Drawing of randomly displaced supercells: 1 s on 4 vCPUs (Intel Xeon).", "r²SCAN single point, 14 runs (32 atoms): from 25 s (18 k-points) to 54 s (36 k-points) on 16 vCPUs (AMD EPYC), summing to 9.0 min.", "r²SCAN single point, 98 runs: from 31 s (16 atoms, 3×3×3 k-mesh) to 2.5 min (32 atoms, 15 k-points) on 4 vCPUs (AMD EPYC), summing to 97 min.", "r²SCAN DFPT permittivity and Born charges with their ground state (4 atoms, 242 k-points, 1,936-point k-mesh for the field's response in a reduced basis, 3,872-point k-mesh for the sum of the electric susceptibility): 6.6 min on 4 vCPUs (Intel Xeon).", "phono3py and FourPhonon, phonon Boltzmann transport with three-phonon scattering and randomly sampled four-phonon processes, after a fit of force constants to given forces (4 atoms, 3,249 three-phonon q-points): 2.7 min on 16 vCPUs (AMD EPYC).", "Together these used 10 vCPU-hours."]}}